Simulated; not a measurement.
{"formula": "AlP", "space_group": "F-43m", "property": "the optical frequencies, with the atoms that move in each", "method": {"name": "lattice dynamics at Γ, starting from the crystal as relaxed in LDA", "program": "our DFT code", "run_in": "LDA", "as_run": ["Our DFT code calculated the vibrations at Γ by perturbation theory in LDA, for the relaxed crystal."], "in_general": "The harmonic frequencies at the zone centre of the primitive cell are calculated in the ground state's own method and magnetic order, for a metal or an insulator. They leave out the longitudinal shift, anharmonicity and the rest of the zone, so they can't show that a crystal is stable. Against 15 or more crystals' measurements, r²SCAN's and HSE06's highest frequency was typically 2 or 3% off, more if soft. Our DFT code gives the force constants, or VASP the forces on displaced atoms, from which our own scripts take them. The scripts impose the crystal's symmetry and the acoustic sum rule, and find the modes."}, "notes": ["Our DFT code calculated the vibrations at Γ by perturbation theory in LDA, for the relaxed crystal."], "values": {"lowest_optical_vibration_at_Γ_in_cm⁻¹": 440, "highest_vibration_at_Γ_without_the_longitudinal_shift_in_cm⁻¹": 440}, "structure": {"cell": {"a": 5.434}, "sites": [["Al", "4a", 0, 0, 0], ["P", "4c", 0.25, 0.25, 0.25]], "relaxed_in": "LDA", "starting_structure": "a measured one from the Crystallography Open Database"}, "notes_on_the_results": {"notes": ["Optical vibrations at Γ in cm⁻¹: 440 (×3). Its kinetic energy is 53% Al and 47% P. In a polar crystal these are the transverse frequencies.", "Each element's frequency in cm⁻¹, if one of its atoms moved in every primitive cell, all in step, with the other atoms held, as a root mean square over sites and directions: Al 322 and P 300. That leaves out the forces between an atom and its own copies, the nearest 3.8 Å away, so an atom that moved alone could be far faster. The root mean square of all the frequencies at Γ, with the three acoustic ones as zero, is 311 cm⁻¹."]}, "run_times": {"this_calculation": ["Our DFT code, LDA DFPT Γ-point phonons with their ground state (2 atoms, 6×6×6 k-mesh): 3 s on 4 vCPUs (Intel Xeon)."]}}